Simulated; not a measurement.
{"formula": "Y2Si2O7", "space_group": "Pnma", "property": "electronic permittivity and Born charges", "method": {"name": "HSE06 perturbation theory, with the ions held, on the structure from r²SCAN", "program": "dft", "known_error": "In our tests of HSE06 on 19 crystals without moments, the electronic permittivity was typically 2% from the measured one, and at worst 35% too low."}, "notes": ["The indices and the reflectance, at normal incidence, hold well below the gap and above the vibrations, and the polarisability is by Clausius and Mossotti's relation. A single permittivity is a mean over directions, and the single index and the reflectance follow from the mean electronic permittivity. The principal indices are listed lowest first, and the birefringence is their spread.", "Tensors have x along a and y in the plane of a and b, and a Born tensor is that of the atom at its site's listed position, with a row for each direction of the field. An element's sites are numbered in the structure's order.", "The structure's stability wasn't tested in HSE06.", "The remaining notes are on the crystal's structure and ground state.", "The gap in r²SCAN is typically 20 to 30% too narrow, by our tests."], "caution": "The crystal's structure or ground state is in some doubt; see the notes after the results.", "structure": {"cell": {"a": 13.68, "b": 8.154, "c": 5.032}, "sites": [["Y", "8d", 0.1255, 0.0096, 0.1605], ["Si", "4c", 0.1812, 0.25, 0.6222], ["Si", "4c", 0.4595, 0.25, 0.1246], ["O", "4c", 0.0797, 0.25, 0.4391], ["O", "4c", 0.1552, 0.25, 0.9336], ["O", "4c", 0.3995, 0.25, 0.8482], ["O", "8d", 0.0476, 0.5812, 0.7913], ["O", "8d", 0.2328, 0.0858, 0.5115]], "relaxed_in": "r²SCAN", "starting_structure": "a calculated one from the Materials Project"}, "values": {"electronic_permittivity": 3.01, "refractive_index": 1.73, "principal_refractive_indices": [1.73, 1.733, 1.741], "birefringence": 0.011, "reflectance_below_the_gap": 0.072, "electronic_polarisability_Å3_per_formula_unit": 13.4, "electronic_permittivity_tensor": [[2.99, 0, 0], [0, 3.03, 0], [0, 0, 3.0]], "born_charges_e": [{"site": "Y", "mean": 3.81, "tensor": [[3.86, 0.03, 0.12], [-0.1, 3.87, 0.18], [0.08, -0.05, 3.72]]}, {"site": "Si1", "mean": 3.21, "tensor": [[3.08, 0, -0.09], [0, 3.19, 0], [0.1, 0, 3.38]]}, {"site": "Si2", "mean": 3.17, "tensor": [[3.11, 0, 0.26], [0, 3.19, 0], [0.25, 0, 3.21]]}, {"site": "O1", "mean": -2.05, "tensor": [[-2.75, 0, -0.48], [0, -1.66, 0], [-0.57, 0, -1.73]]}, {"site": "O2", "mean": -2.01, "tensor": [[-1.27, 0, 0.36], [0, -2.26, 0], [0.42, 0, -2.49]]}, {"site": "O3", "mean": -2.0, "tensor": [[-1.51, 0, -0.64], [0, -2.31, 0], [-0.56, 0, -2.17]]}, {"site": "O4", "mean": -1.98, "tensor": [[-1.89, 0.16, -0.31], [0.02, -2.0, 0.63], [-0.18, 0.56, -2.06]]}, {"site": "O5", "mean": -2.0, "tensor": [[-2.3, 0.49, -0.36], [0.49, -1.94, -0.3], [-0.45, -0.24, -1.76]]}]}, "measured": ["Measured on Y2Si2O7 (phase not stated): refractive index 1.744 (at 589 nm, greatest principal value).", "Measured on Y2Si2O7 (phase not stated): refractive index 1.731 (at 589 nm, least principal value)."], "ground_state": {"method": "r²SCAN", "program": "dft", "energy_above_hull_meV_per_atom": 5, "magnetic_order": "none"}, "notes_on_the_results": {"notes": ["The remaining notes are on the crystal's structure and ground state.", "The crystal lies 5 meV per atom above another structure of this formula, a measured one (COD 2013549) in space group C2/m."]}, "run_times": {"this_property": ["HSE06 single point (44 atoms, 6 k-points): 27 s on 16 vCPUs (AMD EPYC).", "HSE06 DFPT permittivity and Born charges with their ground state (44 atoms, 6 k-points, further k-points of its own for the field's response): 2.5 min on 16 vCPUs (AMD EPYC).", "Together these used 47 vCPU-minutes."]}}